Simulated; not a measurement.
{"title": "Selective deposition: binding and first reactions of GaCl₃ [gallium trichloride] on amorphous SiO₂ with 4.1 OH per nm²", "notation": "A star marks what is bound to the surface.", "series": [{"series": "Selective deposition: GaCl₃ [gallium trichloride] on each surface", "what_changes": "the surface"}, {"series": "Selective deposition: each precursor on amorphous SiO₂ with 4.1 OH per nm²", "what_changes": "the precursor"}], "method": {"slab": "The slab was cut from a glass that the learned potential PET-MAD-S 1.6 quenched from the melt, and that r²SCAN+rVV10 relaxed to zero stress. Its lower part is held, and the cut bonds there are capped with H or OH. That potential chose which silanols to condense, and annealed the top, and r²SCAN+rVV10 then chose among several forms. For this record DFT relaxed all but the 34 held atoms of the slab's 101 (Si₂₉H₁₂O₆₀), in a periodic cell of 12.05 by 12.04 Å at 91° (1.45 nm²) that is 30 Å high.", "dft": "Plane-wave PAW DFT, with a cutoff of 540 eV (around which the plane waves fade out), the Γ point alone, Gaussian smearing of 0.01 eV and a dipole correction. Each gas is one molecule in a box, at the same cutoff. Structures were converged on r²SCAN+rVV10's own forces, to 0.03 eV/Å unless a doubt says otherwise, by our optimiser, in which a learned potential only chooses the next point. Each energy is then a single point with a search for lower electronic states, magnetic ones included. The values in HSE06-D3(BJ), optB88-vdW, rev-vdW-DF2 and ωB97M-V are such single points on r²SCAN+rVV10's structures, and not those methods' own minima or saddles.", "search_for_poses": "Poses of the whole molecule were proposed by the learned potential PET-MAD-S 1.6.0 and another learned potential, from 208 starts and by brief heating. DFT relaxed 6 of the lowest. The bound state is the lowest that stayed whole, of those and of the reactions' own starts, and a lower one may exist.", "search_for_reactions": "The sorts of reaction were chosen by rule, from the molecule's groups and the face's sites. Each was searched with the potential PET-MAD (PET-MAD-S 1.6, learned from r²SCAN without spin), with D3(BJ) added, from many docked starts at a few sites of each kind and from the lowest poses, by climbing from half-made bonds and by driving them. A second search with a learned potential proposed further paths. DFT followed the likeliest paths of the likeliest sorts, going by their tops and by how firmly their products are held. A product is its own path's, and a lower one may lie at another site. A saddle has a negative curvature in DFT, and was followed down on both sides. No barrier was searched for between the gas, the bound state and a path's own start. A lower path, or another reaction altogether, may exist.", "warnings": "The optimiser's points go through the program's interface for dynamics, which can warn of a trajectory's energy whenever the search jumps to an unrelated structure. A real change of electronic state at a given structure shows against its single point, and is then listed as a doubt.", "states": "All of these are r²SCAN+rVV10's, unless a key names another method. An atom's number is its place in the cell, and a bonded neighbour is any atom within about 1.3 times the sum of the covalent radii, which at a saddle can be a mere contact. Energies count from the surface before the step, with any arriving gas far away. An imaginary wavenumber is from DFT's curvature along a direction that the optimiser's model gave, so its size is a lower limit. A slab's gap and edges are those of the whole thin slab at its k-points, surface states and underside included, so they aren't the material's own. Where a molecule has no bound empty level, its LUMO is a state of its box. The dipole is the whole cell's, and is positive where its positive end is on top. Lists of vibrations hold the other atoms still, and so can give a smaller imaginary one. Positions are those of the molecule and the atoms that hold it, with the vacuum along +z."}, "known_errors": ["This method's transition states missed our check against measurements: r²SCAN+rVV10 put 18 of 19, mostly of small molecules on silicon and metals, lower against the gas than experiments do, and was off by 0.38 eV on average (76% of their mean size, or 3.7 decades in a rate at 250 °C), and rev-vdW-DF2 by 0.30 eV (59%). A second check judged r²SCAN+rVV10's mean errors by pass marks that we fixed beforehand. Its measurements are mostly of small molecules, and its desorptions mostly of weakly bound ones, near 200 K. The 55 free-energy barriers to desorption from metals were 22% off, mostly too high, which passes, but is no better than guessing one value for all (rev-vdW-DF2 was 30% off, mostly too low, and misses). Without Au and Ag r²SCAN+rVV10's error is 32%, which would miss. The 31 on bare oxides and graphite were 18% off, which passes (rev-vdW-DF2 was 29% off, and misses). The 20 prefactors of desorption were 1.5 decades off, mostly too high, which only just passes, but is no better than guessing one value for all. The 16 free-energy barriers to a first reaction on metals were 26% off, mostly too low, which misses (rev-vdW-DF2 was 26% off, mostly too low, and misses). The 14 free-energy barriers to a layer's decomposition on metals were 51% off, mostly too high, which misses, and is no better than guessing one value for all (rev-vdW-DF2 was 50% off, and misses). The worst was four times too high, in a perfect layer that left its fragments no free site, and 3 more layers gave no value. The 10 chances that a precursor reacts at a collision were 4.2 decades off, too high in 8, which misses, and is no better than guessing one value for all (rev-vdW-DF2 was 4.0 decades off, too high in 8, and misses). About half of those references are our estimates from the dose that saturates a face, whereas the calculation is for its best site. The 12 chances that H₂ or CH₄ reacts at a collision with a metal were 1.6 decades off, too high in 12, which passes (rev-vdW-DF2 was 1.0 decades off, too high in 10, and passes). The 43 full layers' densities were 27% off, which misses. On metals the outcome was right for 42 of 43 molecules that react on heating, and 18 of 27 that leave whole, which misses. Another 5 of its slowest cases hadn't ended. No rate was checked for a precursor of Mo, Ru or Hf, on a native oxide, or for any precursor on a layer.", "In r²SCAN+rVV10, 39 bound states moved by 0.02 eV on average (1% of the binding), and by 0.2 eV at most. The tops of 34 fastest reactions moved by 0.11 eV (11% of the barrier): four were lower by 0.1 to 0.5 eV, and three were higher, the worst by 0.8 and 1.2 eV. Once a slower reaction's top fell by 0.5 eV, which made it the fastest. Both searches share their potentials and their rules for sites, so they can miss the same path.", "Outside the rates, energies are electronic ones, extrapolated to no smearing, with no zero-point, thermal or entropy terms and no spin–orbit coupling. They hold for this slab and coverage, and the slab's size wasn't varied for this case.", "The face is one ideal slab, without steps, defects or impurities other than any that its description names, and it carries one such molecule in each cell.", "These are calculated steps on ideal slabs, and no forecast of whether or where a film grows, even where the methods agree. A rule that we built on such steps called 22 of 50 published cases of selective deposition rightly (44%), where always saying “no selectivity” gets 25.", "The SiO₂ slab isn't in its lowest form. The values here count from the slab as it was prepared, unless they say otherwise."], "doubts": ["This is one patch of 1.5 nm² of one glass, whose sites differ from each other and from other patches'. It has strained small rings, and hollows about 5 Å deep."], "binding": {"value": {"quantity": "adsorption energy, which is negative where it binds. With its sign turned it's the barrier to desorption, if none lies in the way of adsorption", "eV": {"r²SCAN+rVV10": -1.38, "HSE06-D3(BJ)": -1.35, "optB88-vdW": -1.25, "rev-vdW-DF2": -1.14, "ωB97M-V": -1.32}, "agreement": "The slab's 5 methods with dispersion agree on the sign, and span 0.24 eV, or 17% of r²SCAN+rVV10's value."}, "relaxed_poses_above_the_lowest_in_r²SCAN+rVV10_eV": "0.00, 0.00, 0.08, 0.10, 0.44, 0.57. These are the relaxations' own energies, before any search for a lower magnetic state.", "held_by": "1 bond between its Ga and the face's O and 1 hydrogen bond between its Cl and the face's H", "shortest_distances_Å": {"its Ga to the face's O": 1.99, "its Cl to the face's H": 2.29}, "its_most_stretched_bond": "Ga–Cl, by 4%", "states": {"the surface alone": {"bonded_neighbours_Å": {"Si74": "O98 1.59, O77 1.61, O78 1.64, O63 1.65", "O98": "H99 0.98, Si74 1.59"}, "bader_charges_e": {"Si74": 3.35, "O98": -1.49}, "gap_eV": {"r²SCAN+rVV10": 6.22, "HSE06-D3(BJ)": 7.34}, "band_edges_from_the_vacuum_eV": {"r²SCAN+rVV10": {"highest_filled": -8.15, "lowest_empty": -1.93}, "HSE06-D3(BJ)": {"highest_filled": -9.09, "lowest_empty": -1.75}}, "dipole_e_Å": -0.49}, "the free molecule": {"bonded_neighbours_Å": {"Ga102": "Cl103 2.10, Cl104 2.10, Cl105 2.10"}, "bader_charges_e": {"Ga102": 1.61}, "homo_lumo_gap_eV": {"r²SCAN+rVV10": 5.66, "HSE06-D3(BJ)": 6.6}}, "the bound molecule": {"bonded_neighbours_Å": {"Si74": "O77 1.60, O78 1.62, O63 1.63, O98 1.65", "O98": "H99 1.02, Si74 1.65, Ga102 1.99", "Ga102": "O98 1.99, Cl104 2.12, Cl105 2.13, Cl103 2.19"}, "bader_charges_e": {"Si74": 3.35, "O98": -1.48, "Ga102": 1.72, "sum over the atoms from the gas": -0.07}, "gap_eV": {"r²SCAN+rVV10": 5.6, "HSE06-D3(BJ)": 6.47}, "dipole_e_Å": -1.05}}, "vibrations": {"method": "r²SCAN+rVV10, harmonic, with imaginary wavenumbers written as negative", "moving_atoms": "HCl3GaO", "zero_point_energy_less_the_reactants_eV": 0.02, "wavenumbers_per_cm": [2650, 1322, 979, 737, 480, 447, 400, 348, 291, 169, 143, 128, 94, 84, 77, 51, 36, 25]}, "positions_Å": "O63 7.15 2.79 13.51; Si74 7.41 1.82 14.80; O77 6.23 0.75 14.91; O78 8.77 0.96 14.81; O98 7.35 2.83 16.10; H99 7.65 3.78 15.89; Ga102 7.91 2.37 17.96; Cl103 10.01 2.96 17.83; Cl104 6.74 3.68 19.15; Cl105 7.63 0.26 18.04"}, "reactions": [{"sort": "exchange of its Cl with the face's O–H", "equation": "O–H* + GaCl₃ → O–GaCl₂* + HCl", "reacting_bonds": {"where_the_path's_search_began": "at an OH bonded to one Si, with the proton of a neighbour, an OH bonded to one Si", "bonds_to_form": ["H99–Cl104", "Ga102–O96"], "bonds_to_break": ["O98–H99"], "pairs_that_the_search_drew_together": ["H97–O98"], "bonds_free_to_break_or_stay": ["Ga102–Cl104", "O96–H97"]}, "outcome": "One saddle was found on the path.", "reference": "Its energies count from another form of the surface, 0.02 eV below the prepared one in r²SCAN+rVV10, unlike the binding's. A barrier from the bound molecule, and the rates, take each state from its own form of the surface, and the plain difference of the two states' energies is 0.02 eV smaller.", "values": [{"quantity": "barrier, from the bound molecule to the highest saddle", "eV": {"r²SCAN+rVV10": 0.8, "HSE06-D3(BJ)": 0.89, "optB88-vdW": 0.8, "rev-vdW-DF2": 0.79, "ωB97M-V": 0.94}, "agreement": "The slab's 5 methods with dispersion span 0.15 eV, or 19% of r²SCAN+rVV10's value."}, {"quantity": "energy of the highest saddle, from the reactants apart", "eV": {"r²SCAN+rVV10": -0.58, "HSE06-D3(BJ)": -0.46, "optB88-vdW": -0.45, "rev-vdW-DF2": -0.35, "ωB97M-V": -0.38}, "agreement": "The slab's 5 methods with dispersion agree on the sign, and span 0.23 eV, or 40% of r²SCAN+rVV10's value."}, {"quantity": "reaction energy with all the products on the surface, from the reactants apart", "eV": {"r²SCAN+rVV10": -0.59, "HSE06-D3(BJ)": -0.5, "optB88-vdW": -0.49, "rev-vdW-DF2": -0.36, "ωB97M-V": -0.49}, "agreement": "The slab's 5 methods with dispersion agree on the sign, and span 0.23 eV, or 39% of r²SCAN+rVV10's value."}, {"quantity": "reaction energy with the by-product in the gas, from the reactants apart", "eV": {"r²SCAN+rVV10": -0.2, "HSE06-D3(BJ)": -0.16, "optB88-vdW": -0.12, "rev-vdW-DF2": -0.03, "ωB97M-V": -0.19}, "agreement": "The slab's 5 methods with dispersion agree on the sign, and span 0.17 eV, or 85% of r²SCAN+rVV10's value."}, {"quantity": "desorption energy of the by-product, which includes the surface's relaxation afterwards, with no barrier searched for", "eV": {"r²SCAN+rVV10": 0.4, "HSE06-D3(BJ)": 0.34, "optB88-vdW": 0.37, "rev-vdW-DF2": 0.33, "ωB97M-V": 0.3}, "agreement": "The slab's 5 methods with dispersion agree on the sign, and span 0.10 eV, or 25% of r²SCAN+rVV10's value."}], "states": [{"state": "the path's start", "is": "a minimum", "energy_eV": -1.22, "lengths_Å": {"H99–Cl104": 2.66, "Ga102–O96": 2.0, "O98–H99": 0.96, "H97–O98": 1.57, "Ga102–Cl104": 2.14, "O96–H97": 1.0}, "bonded_neighbours_Å": {"O96": "H97 1.00, Si72 1.66, Ga102 2.00", "H97": "O96 1.00", "O98": "H99 0.96, Si74 1.62", "H99": "O98 0.96", "Ga102": "O96 2.00, Cl103 2.13, Cl104 2.14, Cl105 2.18", "Cl104": "Ga102 2.14"}, "bader_charges_e": {"O96": -1.47, "H97": 0.68, "O98": -1.45, "H99": 0.65, "Ga102": 1.72, "Cl104": -0.59, "sum over the atoms from the gas": -0.07}, "gap_eV": {"r²SCAN+rVV10": 5.86, "HSE06-D3(BJ)": 6.75}, "dipole_e_Å": -0.91}, {"state": "the saddle", "is": "a saddle", "energy_eV": -0.58, "lengths_Å": {"H99–Cl104": 1.42, "Ga102–O96": 1.86, "O98–H99": 1.38, "H97–O98": 1.02, "Ga102–Cl104": 2.49, "O96–H97": 1.49}, "angles_deg": {"O98–H99–Cl104": 157, "Ga102–Cl104–H99": 85, "Cl104–Ga102–O96": 91, "H97–O96–Ga102": 102}, "imaginary_wavenumber_per_cm": 120, "bonded_neighbours_Å": {"O96": "Si72 1.62, Ga102 1.86", "H97": "O98 1.02", "O98": "H97 1.02, Si74 1.63", "H99": "Cl104 1.42", "Ga102": "O96 1.86, O100 2.28, Cl103 2.13, Cl105 2.18, Cl104 2.49", "Cl104": "H99 1.42, Ga102 2.49"}, "bader_charges_e": {"O96": -1.5, "H97": 0.66, "O98": -1.46, "H99": 0.51, "Ga102": 1.79, "Cl104": -0.48}, "gap_eV": {"r²SCAN+rVV10": 5.74, "HSE06-D3(BJ)": 6.65}, "dipole_e_Å": -0.91, "other_bonds_since_the_reactants": "O100–Ga102 formed"}, {"state": "the path's end", "is": "a minimum", "energy_eV": -0.59, "lengths_Å": {"H99–Cl104": 1.33, "Ga102–O96": 1.84, "O98–H99": 1.69, "H97–O98": 1.0, "Ga102–Cl104": 2.68, "O96–H97": 1.58}, "bonded_neighbours_Å": {"O96": "Si72 1.62, Ga102 1.84", "H97": "O98 1.00", "O98": "H97 1.00, Si74 1.61", "H99": "Cl104 1.33", "Ga102": "O96 1.84, O100 2.17, Cl103 2.13, Cl105 2.16, Cl104 2.68", "Cl104": "H99 1.33, Ga102 2.68"}, "bader_charges_e": {"O96": -1.5, "H97": 0.66, "O98": -1.48, "H99": 0.42, "Ga102": 1.8, "Cl104": -0.39}, "gap_eV": {"r²SCAN+rVV10": 5.84, "HSE06-D3(BJ)": 6.75}, "dipole_e_Å": -0.82, "other_bonds_since_the_reactants": "O100–Ga102 formed"}, {"state": "the surface after the step", "is": "a minimum", "lengths_Å": {"Ga102–O96": 1.82, "H97–O98": 0.98, "O96–H97": 1.69}, "bonded_neighbours_Å": {"O96": "Si72 1.62, Ga102 1.82", "H97": "O98 0.98", "O98": "H97 0.98, Si74 1.60", "Ga102": "O96 1.82, O100 2.03, Cl103 2.12, Cl105 2.14"}, "bader_charges_e": {"O96": -1.5, "H97": 0.65, "O98": -1.49, "Ga102": 1.81}, "gap_eV": {"r²SCAN+rVV10": 5.88, "HSE06-D3(BJ)": 6.79}, "band_edges_from_the_vacuum_eV": {"r²SCAN+rVV10": {"highest_filled": -8.42, "lowest_empty": -2.54}, "HSE06-D3(BJ)": {"highest_filled": -9.11, "lowest_empty": -2.33}}, "dipole_e_Å": -0.82, "other_bonds_since_the_reactants": "O100–Ga102 formed"}, {"state": "the leaving gas", "is": "a molecule of HCl", "lengths_Å": {"H99–Cl104": 1.28}, "bonded_neighbours_Å": {"H99": "Cl104 1.28", "Cl104": "H99 1.28"}, "bader_charges_e": {"H99": 0.29, "Cl104": -0.29}, "homo_lumo_gap_eV": {"r²SCAN+rVV10": 7.77, "HSE06-D3(BJ)": 8.29}}], "vibrations_at_its_top": {"method": "r²SCAN+rVV10, harmonic, with imaginary wavenumbers written as negative", "moving_atoms": "H3Cl3GaO3", "zero_point_energy_less_the_reactants_eV": -0.09, "wavenumbers_per_cm": [3822, 2653, 1505, 1333, 1006, 975, 909, 831, 785, 712, 698, 518, 429, 386, 354, 346, 306, 271, 229, 191, 184, 179, 146, 117, 110, 87, 68, 56, 44, -111]}, "positions_Å": {"the saddle": "Si72 8.24 6.45 14.75; Si74 7.38 1.87 14.81; O96 8.40 5.12 15.66; H97 7.58 3.88 15.71; O98 7.22 2.97 16.00; H99 7.18 3.33 17.33; O100 11.13 5.41 15.88; Ga102 9.35 5.01 17.25; Cl103 9.67 6.82 18.32; Cl104 7.35 4.17 18.46; Cl105 10.47 3.20 17.74", "the surface after the step": "Si72 8.21 6.45 14.75; Si74 7.35 1.89 14.86; O96 8.38 5.13 15.67; H97 7.42 3.77 15.96; O98 7.18 2.84 16.13; O100 11.17 5.41 15.89; Ga102 9.55 5.04 17.05; Cl103 9.50 6.67 18.41; Cl105 10.12 3.13 17.81"}}], "rates": {"about": "Rates are by transition-state theory, from each named method's energies on r²SCAN+rVV10's structures, with a value for each temperature. The spread is the range of the methods' logarithms. rev-vdW-DF2 and optB88-vdW are close kin, so their agreement shows little. Gases are ideal, with their translation, rigid rotation, symmetry number and spin. Calculated vibrations are r²SCAN+rVV10's harmonic ones, of the whole molecule and of the surface's light atoms that it engages. A small imaginary one counts as real, and any under 50 cm⁻¹ is raised to that. Every site is taken to cover 0.2 nm², to match the calculated one, to ignore its neighbours and to trap each molecule that strikes it while it's empty. Desorption follows from that by detailed balance. “At once” marks a constant over kT/h, about 10¹³ s⁻¹, where this theory fails and no spread is given. A reaction's rate is how fast an unreacted site is converted for good, if that were its only reaction. A product can fall back until its by-product leaves, or until a further step uses it up, which is assumed to take a second. Only the time that a site spends unreacted is counted, so a rate can exceed that step's. The rate includes the wait for a molecule, so it can't exceed the collisions, and methods that all reach that limit may still differ on the barrier. Tunnelling, other conformers and a weakly bound molecule's free gliding are left out, so the spread isn't the whole error. These are single steps on an ideal face, and not rates of growth.", "celsius": [150, 250, 350, 450], "gas_pressure_Pa": 10, "log10_collisions_with_a_site_per_second": [4.3, 4.2, 4.2, 4.2], "the_whole_molecule": {"vibrations": "calculated", "entropy_of_adsorption_J_per_mol_K_at_250_C_and_1_bar": -171, "desorption": {"log10_prefactor_per_second_at_250_C": 16.9, "arrhenius_activation_energy_eV_at_250_C": {"r²SCAN+rVV10": 1.29, "rev-vdW-DF2": 1.05, "optB88-vdW": 1.17, "HSE06-D3(BJ)": 1.26, "ωB97M-V": 1.23}, "log10_rate_constant_per_second": {"r²SCAN+rVV10": [1.5, 4.5, 6.5, 7.9], "rev-vdW-DF2": [4.4, 6.8, 8.4, 9.6], "optB88-vdW": [3.0, 5.7, 7.5, 8.8], "HSE06-D3(BJ)": [1.8, 4.7, 6.7, 8.1], "ωB97M-V": [2.2, 5.1, 7.0, 8.3], "spread": [2.9, 2.3, 1.9, 1.7]}}, "log10_share_of_sites_taken_if_it_did_not_react": {"r²SCAN+rVV10": [0.0, -0.4, -2.3, -3.7], "rev-vdW-DF2": [-0.4, -2.6, -4.2, -5.4], "optB88-vdW": [0.0, -1.5, -3.3, -4.6], "HSE06-D3(BJ)": [0.0, -0.6, -2.5, -3.9], "ωB97M-V": [0.0, -0.9, -2.8, -4.1], "spread": [0.4, 2.2, 1.9, 1.7]}}, "reactions": [{"equation": "O–H* + GaCl₃ → O–GaCl₂* + HCl", "vibrations": "calculated", "over_its_transition_state_from_the_bound_molecule": {"log10_prefactor_per_second_at_250_C": 11.9, "arrhenius_activation_energy_eV_at_250_C": {"r²SCAN+rVV10": 0.68, "rev-vdW-DF2": 0.67, "optB88-vdW": 0.68, "HSE06-D3(BJ)": 0.77, "ωB97M-V": 0.82}, "log10_rate_constant_per_second": {"r²SCAN+rVV10": [3.8, 5.3, 6.4, 7.1], "rev-vdW-DF2": [3.9, 5.4, 6.5, 7.2], "optB88-vdW": [3.7, 5.3, 6.4, 7.1], "HSE06-D3(BJ)": [2.7, 4.4, 5.6, 6.5], "ωB97M-V": [2.1, 3.9, 5.2, 6.1], "spread": [1.8, 1.5, 1.3, 1.1]}}, "log10_reverse_rate_constant_per_second": {"r²SCAN+rVV10": [12.4, 12.3, 12.3, 12.2], "rev-vdW-DF2": [12.4, 12.4, 12.3, 12.3], "optB88-vdW": [12.2, 12.2, 12.1, 12.1], "HSE06-D3(BJ)": [12.2, 12.2, 12.1, 12.1], "ωB97M-V": [11.3, 11.4, 11.5, 11.6], "spread": [1.1, 1.0, 0.8, 0.7]}, "desorption_of_its_by_product": {"log10_prefactor_per_second_at_250_C": 15.5, "arrhenius_activation_energy_eV_at_250_C": {"r²SCAN+rVV10": 0.33, "rev-vdW-DF2": 0.27, "optB88-vdW": 0.3, "HSE06-D3(BJ)": 0.27}, "log10_rate_constant_per_second": {"r²SCAN+rVV10": [11.6, 12.3, 12.8, "at once"], "rev-vdW-DF2": [12.3, 13.0, "at once", "at once"], "optB88-vdW": [11.9, 12.6, 13.1, "at once"], "HSE06-D3(BJ)": [12.3, 12.9, "at once", "at once"], "ωB97M-V": [12.7, "at once", "at once", "at once"], "spread": [1.1, null, null, null]}}, "log10_chance_that_a_colliding_molecule_reacts_before_it_leaves": {"r²SCAN+rVV10": [0.0, -0.1, -0.4, -0.9], "rev-vdW-DF2": [-1.0, -1.5, -2.0, -2.4], "optB88-vdW": [-0.2, -0.6, -1.2, -1.7], "HSE06-D3(BJ)": [-0.1, -0.5, -1.1, -1.6], "ωB97M-V": [-0.4, -1.2, -1.8, -2.2], "spread": [1.0, 1.4, 1.6, 1.5]}, "log10_rate_per_site_per_second": {"r²SCAN+rVV10": [2.8, 4.1, 3.8, 3.3], "rev-vdW-DF2": [3.1, 2.7, 2.2, 1.8], "optB88-vdW": [3.2, 3.6, 3.0, 2.5], "HSE06-D3(BJ)": [2.4, 3.6, 3.1, 2.6], "ωB97M-V": [2.0, 3.0, 2.4, 2.0], "spread": [1.2, 1.4, 1.6, 1.5]}}]}, "run_times": ["placing of the adsorbate's starts, by geometry alone: 2 s on 4 vCPUs (Intel Xeon).", "relaxations with a learned potential, and not DFT, 2 runs (105 atoms): 1 to 31 s each on one shared H100.", "anneals by molecular dynamics, and relaxations with a learned potential, and not DFT, 2 runs (103 to 105 atoms): 47 to 82 s each on one shared H100.", "search for poses with the learned potential PET-MAD-S 1.6.0 and D3 (105 atoms): 964 s on 16 vCPUs (Intel Xeon).", "r²SCAN+rVV10 relaxation, with the learned potential PET-MAD choosing the steps, 10 runs (101 to 105 atoms): 36 to 190 s each on 16 vCPUs (AMD EPYC, Intel Xeon).", "r²SCAN+rVV10 single point, with a search for lower electronic states, 8 runs (101 to 105 atoms): 43 to 163 s each on 16 vCPUs (AMD EPYC, Intel Xeon).", "r²SCAN+rVV10 relaxation of a molecule in the DFT code, with the learned potential PET-MAD choosing the steps, 2 runs (2 to 4 atoms): 19 to 23 s each on 8 vCPUs (AMD EPYC, Intel Xeon).", "r²SCAN+rVV10 single point of a molecule in the DFT code, with a search for lower electronic states, 2 runs (2 to 4 atoms): 21 to 24 s each on 8 vCPUs (AMD EPYC, Intel Xeon).", "search for the step's paths with the learned potential PET-MAD and D3(BJ) (105 atoms): 2,363 s on 16 vCPUs (Intel Xeon).", "first guesses at the step's saddles with the learned potential PET-MAD and D3(BJ) (105 atoms): 231 s on 16 vCPUs (Intel Xeon).", "searches for saddles and their ends with a learned potential, and not DFT, 3 runs (105 atoms): 26 to 220 s each on one shared H100.", "turning groups about their bonds, with no energies: 4 s on 4 vCPUs (AMD EPYC).", "checks of the proposed structures with the learned potential PET-MAD and D3(BJ) (105 atoms): 526 s on 8 vCPUs (AMD EPYC).", "r²SCAN+rVV10 search for saddles and their ends in the DFT code, with the learned potential PET-MAD choosing the steps (105 atoms): 1,060 s on 32 vCPUs (AMD EPYC).", "rev-vdW-DF2 single point of a molecule in the DFT code, with a search for lower electronic states, 2 runs (2 to 4 atoms): 21 to 38 s each on 8 vCPUs (Intel Xeon).", "optB88-vdW single point of a molecule in the DFT code, with a search for lower electronic states, 2 runs (2 to 4 atoms): 21 to 32 s each on 8 vCPUs (AMD EPYC, Intel Xeon).", "HSE06-D3(BJ) single point of a molecule in the DFT code, with a search for lower electronic states, 2 runs (2 to 4 atoms): 21 to 47 s each on 8 vCPUs (Intel Xeon).", "ωB97M-V single point of a molecule in the DFT code, with a search for lower electronic states, 2 runs (2 to 4 atoms): 46 to 68 s each on 8 vCPUs (AMD EPYC, Intel Xeon).", "rev-vdW-DF2 single point, with a search for lower electronic states, 3 runs (101 to 105 atoms): 30 to 109 s each on 16 vCPUs (AMD EPYC, Intel Xeon).", "optB88-vdW single point, with a search for lower electronic states, 3 runs (101 to 105 atoms): 28 to 129 s each on 16 vCPUs (AMD EPYC, Intel Xeon).", "HSE06-D3(BJ) single point, with a search for lower electronic states, 2 runs (101 to 105 atoms): 249 to 514 s each on 16 vCPUs (AMD EPYC, Intel Xeon).", "ωB97M-V single point, with a search for lower electronic states, 2 runs (101 to 105 atoms): 451 to 1,150 s each on 16 vCPUs (AMD EPYC, Intel Xeon).", "rev-vdW-DF2 single points on 4 structures in the DFT code, with a search for lower electronic states (105 atoms): 481 s on 16 vCPUs (Intel Xeon).", "optB88-vdW single points on 4 structures in the DFT code, with a search for lower electronic states (105 atoms): 278 s on 16 vCPUs (AMD EPYC).", "HSE06-D3(BJ) single points on 4 structures in the DFT code, with a search for lower electronic states (105 atoms): 1,803 s on 16 vCPUs (Intel Xeon).", "ωB97M-V single points on 4 structures in the DFT code, with a search for lower electronic states (105 atoms): 1,976 s on 16 vCPUs (AMD EPYC).", "r²SCAN+rVV10 force constants by finite differences in the DFT code, 7 runs (101 to 105 atoms): 93 to 1,339 s each on 16 vCPUs (AMD EPYC, Intel Xeon).", "r²SCAN+rVV10 force constants by finite differences in the DFT code, 2 runs (2 to 4 atoms): 40 to 99 s each on 8 vCPUs (AMD EPYC).", "HSE06-D3(BJ) single point, with a search for lower electronic states (101 atoms): 16 s on one H200.", "ωB97M-V single point, with a search for lower electronic states (101 atoms): 32 s on one H200."]}